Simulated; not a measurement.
{"formula": "CdO", "space_group": "Fm-3m", "property": "band gap", "method": {"name": "HSE06, without phonons or spin–orbit coupling, but for the values that name the coupling", "program": "dft", "known_error": "In our tests on 31 oxides and halides of Zn, Cd, Ga, In, Ge, Sn or Sb, HSE06's gap was nearly always narrower than the measured one, by 0.55 eV on average."}, "caution": "The crystal's structure or ground state is in some doubt; see the notes after the results.", "values": {"band_gap_eV": 0.9, "gap_type": "indirect", "valence_top_at": "L", "conduction_bottom_at": "Γ", "least_direct_gap_eV": 2.27, "least_direct_gap_at": "Γ", "band_gap_with_spin_orbit_eV": 0.88}, "measured": ["The measured band gap is 0.84 eV, an indirect gap, at 100 K, by thermoreflectance, taken here to be of the form with space group Fm-3m (quoted by Menéndez-Proupin et al., arXiv:cond-mat/0405700, 2004).", "The measured least direct gap is 2.16 eV, corrected for the carriers' band filling and gap renormalisation, at room temperature, by optical absorption, on a single-crystal film (Jefferson et al., Applied Physics Letters, 2008).", "A measured gap includes the effects of vibrations and of spin–orbit coupling, which usually narrow it, and an optical one is lower again by the exciton's binding. Where the gap is indirect, a value that isn't said to be direct or indirect may be the lowest direct gap.", "Measured: optical gap 2.2 eV.", "Measured: optical gap 2.5 eV (direct).", "Measured: optical gap 2.3 eV (direct).", "Measured: smallest direct gap 2.2 eV.", "Measured: smallest direct gap 2.28 eV (100 K, thermoreflectance).", "Measured: smallest direct gap 2.29 eV (polycrystal, optical, degenerate n-type, annealed at 1000 C, Burstein shifted, photocurrent spectroscopy)."], "structure": {"cell": {"a": 4.706}, "sites": [["Cd", "4a", 0, 0, 0], ["O", "4b", 0.5, 0.5, 0.5]], "relaxed_in": "r²SCAN", "starting_structure": "a measured one from the Crystallography Open Database"}, "ground_state": {"method": "r²SCAN", "program": "dft", "energy_above_hull_meV_per_atom": 0, "band_gap_eV": 0.1, "magnetic_order": "none"}, "notes_on_the_results": {"notes": ["The gap with spin–orbit coupling is HSE06's, less the 0.02 eV that the coupling takes from the gap in r²SCAN on this structure.", "The remaining notes are on the crystal's structure and ground state.", "Learned potentials relaxed some other structures of this formula and put them higher, and DFT didn't calculate them, so one may still be lower."]}, "run_times": {"this_property": ["HSE06 single point (2 atoms, 8×8×8 k-mesh): 4 s on 16 vCPUs (Intel Xeon).", "r²SCAN+SOC single point with band energies (2 atoms, 10×10×10 k-mesh, with a search for the band edges): 6 s on 4 vCPUs (Intel Xeon).", "Together these used 88 vCPU-seconds.", "Of these, the runs added for a study of the band edges with spin–orbit coupling used 24 vCPU-seconds."]}}